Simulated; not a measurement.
{"formula": "Sc2Te3", "space_group": "Fddd", "property": "point defect", "of": {"defect": "Mg on Sc's site", "site": ["Sc", "16g", 0.125, 0.125, 0.3746]}, "method": {"name": "DD-RSH-CAM supercell at one k-point, with the atoms relaxed from where r²SCAN+rVV10 left them after a search in PBEsol, and corrected for its size, with r²SCAN+rVV10's changes of energy in a larger supercell of 120 atoms", "program": "VASP 6.6.1, with our DFT code for the band gap and the permittivities, and pydefect 0.10.1 for the correction", "known_error": "Four deep acceptors' levels were 0.4 to 1.2 eV deeper than measured; those tests had no larger supercell and no relaxation in the hybrid."}, "notes": ["Those differ slightly, which adds to the error of any difference between the runs, and can by itself fail a check.", "Only the nearest neighbours are listed, so longer bonds may be left out. An element's sites are numbered in the order in which the structure lists them.", "A shallow level's depth isn't the hybrid's own, since the model takes its mass and permittivity from the study in r²SCAN.", "The remaining notes are on the crystal's structure and ground state.", "With spin–orbit coupling a gap in r²SCAN+rVV10 is usually too narrow, so it needn't be nearer the real one than the gap without."], "caution": "Some of these results are doubtful; see the notes after them.", "values": {"host_band_gap_eV": 0.68, "stable_charges": [0, -1], "transition_levels": [{"charges": "0/-1", "above_valence_band_eV": 0.0, "below_conduction_band_eV": 0.68, "kind": "shallow acceptor"}]}, "structure": {"origin_choice": 2, "cell": {"a": 8.255, "b": 11.661, "c": 24.681}, "sites": [["Sc", "16g", 0.125, 0.125, 0.0428], ["Sc", "16g", 0.125, 0.125, 0.3746], ["Te", "16e", 0.378, 0.125, 0.125], ["Te", "32h", 0.1247, 0.3749, 0.5419]], "relaxed_in": "r²SCAN+rVV10", "starting_structure": "a measured one from the Crystallography Open Database"}, "ground_state": {"method": "r²SCAN+rVV10", "program": "our DFT code", "energy_above_hull_meV_per_atom": 0, "magnetic_order": "none"}, "notes_on_the_results": {"notes": ["Charges from +1 to −1 were calculated, in a supercell of 60 atoms whose images lie 11.7 Å apart. There, at one mean-value k-point, away from Γ, VASP relaxed 34 defect structures with PBEsol, and then, with r²SCAN+rVV10, the best at each charge that the defect held. A relaxation stops, often at its first step in the second functional, once it is predicted to gain under 4 meV more in the first or 8 meV in the second, and that gain is counted. One that runs out of steps may have up to 50 meV left. The size correction (after Kumagai and Oba) uses a static permittivity of 22 to 23 by axis, from our DFT code's perturbation theory with r²SCAN. That functional gives this crystal a direct gap of only 0.26 eV, so the permittivity is a rough one, from a coarse k-mesh that avoids the points of high symmetry. Each of two sites of Sc had its own search through the charges. The numbers here are for the site Sc2, on which the defect costs least in r²SCAN+rVV10, to within 0.05 eV, at a charge of −1.", "VASP then relaxed the perfect cell and two of the defect's structures in DD-RSH-CAM, on the same lattice but without dispersion forces. The perfect cell's atoms moved by up to 0.01 Å, which gained 0.01 eV, and the defect's structures were given the same moves beforehand. The valence-band top is the perfect cell's highest level, moved by r²SCAN's step from its k-point to the true top. The gap of 0.68 eV is DD-RSH-CAM's by our DFT code on r²SCAN's structure, plus the 0.01 eV by which relaxing widened it at the cell's k-point. Spin–orbit coupling is left out, and may narrow that gap by up to a few tenths of an eV. DD-RSH-CAM's share of exact exchange falls from 100% at short range to 9% at long range, which is the inverse of the crystal's electronic permittivity, and is half way between at 0.4 Å.", "With r²SCAN+rVV10, VASP also relaxed the states that are stable or nearly so in a larger supercell, of 120 atoms whose images lie 16.0 Å apart, and corrected them likewise. That changed their energies by +0.01 eV at −1. DD-RSH-CAM wasn't run in that cell, and its energies at those charges are given the same changes.", "As the Fermi level rises through the gap, the defect's charge goes from 0 to −1. (0/−1) is shallow: no deeper state of its hole was found, and a hydrogen-like model with a calculated band mass of 0.28 free-electron masses binds it by under 0.01 eV. No positive state was found to be stable in the gap.", "Counting from the valence-band top, the study from r²SCAN+rVV10's energies, in HSE06's gap of 0.6 eV, has (0/−1) shallow, under 0.01 eV from the valence-band top by a hydrogen-like model.", "At a charge of −1, it has 6 Te at 2.88 to 2.96 Å, where Sc had 6 Te at 2.91 Å.", "In DD-RSH-CAM some of the charge is in a band at a charge of 0, so that state is left out.", "The defect's own relaxation in DD-RSH-CAM gained 0.01 eV at −1.", "The levels on the other site are only for information, and are from r²SCAN+rVV10's energies in the first supercell, counted from HSE06's valence-band top. On Sc1 it costs 0.11 eV more in mid-gap, and has (0/−1) shallow, under 0.01 eV from the valence-band top by a hydrogen-like model.", "These further numbers aren't settled. A state at a charge of 0 isn't counted, since some of the charge is in a band. If it is counted, then by DD-RSH-CAM's own states, at 0 and −1, (0/−1) lies 0.09 eV inside the valence band. The energy of so spread a hole depends on the cell. At its one k-point, the perfect crystal's highest filled level lies 0.33 eV below the valence-band top, and the hole gains up to 0.13 eV by exchange with itself.", "Another form of this crystal is 1 meV per atom lower, so this one may be unstable to a distortion that this supercell can't hold.", "The remaining notes are on the crystal's structure and ground state.", "In r²SCAN+rVV10, a gap as narrow as this crystal's is often half the real one, or less."]}, "run_times": {"this_property": ["Our DFT code, r²SCAN DFPT permittivity and Born charges with their ground state (20 atoms, 96 k-points, further k-points of its own for the field's response): 5.2 min on 16 vCPUs (AMD EPYC).", "Our DFT code, RPA@r²SCAN dielectric matrix at one q-point with its ground state (20 atoms, 2 k-points, 2,478 empty bands, 100 eV screening cutoff): 96 s on 16 vCPUs (AMD EPYC).", "Our DFT code, DD-RSH-CAM single point (20 atoms, 32 k-points): 5.8 min on 32 vCPUs (AMD EPYC).", "Our DFT code, DD-RSH-CAM's screened stand-in single point with band energies, 2 runs (20 atoms, 32 k-points): 3.5 min (bands at 4 k-points) and 5.3 min (bands at 1 k-point) on 32 vCPUs (AMD EPYC).", "Our DFT code, r²SCAN single point (20 atoms, 25 k-points): 12 s on 4 vCPUs (AMD EPYC).", "Our DFT code, r²SCAN single point (20 atoms, 96 k-points): 12 s on 16 vCPUs (AMD EPYC).", "Our DFT code, r²SCAN single point with band energies, 2 runs (20 atoms, 48 k-points): 14 s (bands at 18 k-points) and 26 s (bands at 63 k-points) on 16 vCPUs (AMD EPYC).", "Our DFT code, HSE06 single point with band energies, 2 runs (20 atoms, 32 k-points): 2.6 min (bands at 4 k-points) and 3.7 min (bands at 1 k-point) on 32 vCPUs (AMD EPYC).", "Our DFT code, r²SCAN single point with band energies (20 atoms, 32 k-points, bands at 4 k-points): 3 s on one H100 GPU.", "Our DFT code, r²SCAN DFPT permittivity and Born charges with their ground state (20 atoms, 15 k-points): 76 s on one H100 GPU.", "Our DFT code, r²SCAN DFPT Γ-point phonons with their ground state (20 atoms, 15 k-points): 39 min on 16 vCPUs (AMD EPYC).", "pydefect, finite-size charge corrections, 34 runs: 2 to 4 s each on 4 vCPUs, summing to 79 s.", "Its runs, timed or not, include those on the perfect crystal, and the semilocal search for the defect's structures."]}}